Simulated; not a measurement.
{"material": "amorphous SiO₂/largely crystalline HfO₂ with an oxide layer of 50% Gd and 50% La", "family": "dipole layers between amorphous silica and largely crystalline hafnia", "design": {"dopant": "La", "codopant": "Gd", "share": 50}, "added_cations_1e14_per_cm2": {"Gd": 3.63, "La": 3.63}, "method": "Learned potentials made this structure. NEP89 quenched the two films, and PET-MAD relaxed them, and then, with every mass set to 25 u, melted the middle of the stack at 5000 K, held it at 3200 K for 4.5 ps, cooled it to 1400 K in 9 ps and then to 100 K, and relaxed it. r²SCAN in VASP at 420 eV (PAW, Γ point, dipole correction) then relaxed it for up to 12 steps, towards 0.12 eV/Å. Atoms tagged 0 stayed where the potentials put them, and those tagged 2 moved as one body. A threshold shift is the vacuum step of a blank, which is the same stack with a layer of HfO₂, less this stack's. The learned potential is poor for open 4f shells, so it melted Y in place of Gd, and only the DFT relaxation tells the two apart. There Gd is trivalent, with its 4f electrons held in the core, so their levels are left out of the gap. Our DFT code has no PAW file of Eu, Gd or Yb with 4f in the core, so VASP calculated these cells. The undoped ones are our DFT code's.", "check_against_measurements": "This method missed its check: for six elements, differences between mean shifts were 0.32 V off, where 0.25 was allowed and predicting no change gives 0.44. That supports a large change's direction, and not its size. The other quantities are unchecked. Measured with Gd alone, in other stacks: about −0.35 V from a cap of unknown dose, though +0.11 V without the gate's silicon overlayer (Caraveo-Frescas et al., Applied Physics Letters, 2012).", "limits": "There is no silicon channel, gate metal or fixed charge, and the layer was put at the interface by hand. The potentials have no explicit long-range electrostatics. PET-MAD's energies favour large dipoles more than r²SCAN's do, so it probably exaggerates differences between layers. The slab's free faces can set its gap. The melt's height is fixed by an assumed volume for each oxide, which the added thickness mostly repeats.", "note": "This is one small glass. Its step scatters from glass to glass by 0.6 to 1.2 V, depending on the layer, so only the mean of many is a prediction. A state's shares are of its weight inside VASP's PAW spheres, and another division would give other shares.", "zero_of_the_shifts": "The blank only adds HfO₂ to HfO₂, which should shift nothing, yet its vacuum step lies 0.26 ± 0.05 V from that of the stack with no layer, for an unknown cause. So the zero of these shifts is unsure by about that much, and those from the blank were mostly more negative than the measured ones.", "threshold_shift_of_all_cells_V": {"mean": -0.617, "standard_error": 0.077, "cells": 128, "mean_from_the_stack_with_no_layer": -0.352}, "r2SCAN": {"vacuum_step_hafnia_less_silica_eV": -0.514, "slab_gap_eV": 4.197, "highest_filled_state_shares": {"O": 0.94, "Si": 0.0, "Hf": 0.05, "Gd": 0.01, "La": 0.0}, "lowest_empty_state_shares": {"O": 0.23, "Si": 0.03, "Hf": 0.2, "Gd": 0.15, "La": 0.39}, "threshold_shift_V": -1.348, "largest_force_left_eV_per_angstrom": 0.417, "dopants": {"Gd": {"effective_coordination_number": 6.06, "oxygen_bond_angstrom": 2.315, "share_of_its_oxygens_on_Si": 0.22, "share_of_its_oxygens_on_Hf": 0.7}, "La": {"effective_coordination_number": 4.43, "oxygen_bond_angstrom": 2.348, "share_of_its_oxygens_on_Si": 0.27, "share_of_its_oxygens_on_Hf": 0.6}}, "Si_O_Si_bridges": 44, "oxygens_on_one_Si": 8, "O_O_bonds": 0}, "structure_from_the_learned_potentials": {"cell_angstrom": [10.5, 10.5, 29.0], "elements": "O O O O Si O Si O O O O O Si O O Si Si Si O Si Si O O O Si O Si O O Si O O O Si O O O O O Si Si O O Si O O O O O Si Si O O O O O O Si Si O Si O O O Si Si O O Si O O Si O Hf Hf O O O O O O O O O O O O Hf O O Hf Hf O O O Hf Hf O O Hf O Hf Hf O Hf Hf Hf Hf O O Hf O Hf O O O O O O O O O O Hf O O O O Hf Hf Hf Hf O O O O Hf O Hf O O Hf O O O O O O O Gd La O O O O O La Gd La O La Gd Gd O", "tags": "01001111001000010100011011110001001000001110110010001011111100011010110121211222221112211222122211121112112111222212111121112122211212222221211111111111111111111111", "positions_angstrom": [[7.958, 3.794, 7.525], [5.819, 8.247, 9.95], [5.118, 6.359, 5.225], [9.864, 5.05, 5.974], [2.938, 9.586, 9.468], [0.946, 2.755, 9.735], [3.243, 4.665, 10.714], [6.187, 0.356, 12.096], [9.252, 0.925, 7.676], [0.346, 1.408, 5.543], [1.859, 5.533, 10.952], [6.62, 9.999, 7.539], [1.799, 3.466, 8.487], [5.679, 4.941, 7.314], [5.818, 0.955, 5.366], [0.979, 6.774, 11.484], [1.825, 1.175, 6.221], [4.628, 7.508, 10.826], [1.164, 7.209, 6.432], [4.845, 2.131, 5.917], [5.746, 4.946, 5.681], [3.384, 3.441, 11.736], [8.03, 2.309, 11.289], [1.703, 10.051, 6.226], [0.904, 1.302, 10.472], [3.318, 8.17, 14.662], [8.528, 6.285, 11.824], [5.892, 3.226, 12.303], [5.318, 7.782, 7.554], [0.31, 5.913, 7.006], [3.46, 8.271, 5.88], [0.552, 1.483, 12.051], [8.858, 8.914, 8.705], [5.643, 9.071, 8.488], [3.27, 8.364, 10.472], [2.117, 8.838, 8.305], [7.311, 4.863, 5.216], [4.976, 3.59, 5.165], [1.847, 2.175, 7.509], [2.095, 8.552, 6.707], [9.524, 7.541, 9.308], [0.304, 10.278, 14.043], [7.694, 0.242, 9.916], [9.296, 1.217, 6.047], [6.411, 3.641, 9.631], [3.158, 4.011, 9.19], [4.357, 10.012, 8.806], [9.771, 6.56, 8.031], [8.429, 6.957, 10.346], [6.4, 3.652, 7.998], [5.002, 7.804, 5.954], [8.697, 2.614, 5.471], [0.392, 7.658, 10.218], [8.28, 0.032, 5.497], [10.299, 0.291, 9.884], [7.757, 7.058, 13.007], [4.407, 5.899, 10.656], [8.998, 0.001, 8.979], [7.608, 0.749, 11.459], [1.865, 7.631, 12.554], [6.719, 10.214, 5.902], [3.318, 1.574, 5.643], [5.481, 2.404, 7.427], [9.42, 2.099, 14.222], [10.03, 0.94, 13.242], [8.514, 4.124, 6.028], [2.32, 0.421, 10.212], [6.064, 8.851, 5.277], [6.994, 3.555, 11.165], [4.649, 7.824, 12.454], [1.253, 4.799, 7.738], [3.186, 8.473, 13.067], [6.388, 2.539, 22.012], [8.879, 9.555, 19.682], [7.853, 2.537, 23.404], [2.614, 0.72, 19.734], [10.259, 4.29, 20.191], [1.135, 6.04, 22.015], [1.135, 9.544, 22.011], [1.138, 2.543, 22.021], [9.111, 9.553, 21.814], [3.899, 7.793, 23.77], [5.67, 8.196, 16.09], [10.213, 0.768, 20.136], [2.544, 8.016, 19.466], [6.705, 4.285, 23.834], [3.862, 9.554, 21.815], [0.048, 9.504, 15.847], [7.556, 6.339, 17.759], [3.897, 4.291, 23.781], [5.275, 7.788, 22.305], [7.857, 6.036, 23.403], [10.263, 7.729, 20.172], [1.46, 7.792, 23.823], [9.113, 2.54, 21.822], [5.269, 0.79, 22.304], [9.403, 2.703, 16.24], [7.43, 9.648, 18.107], [4.905, 6.248, 18.062], [0.019, 0.793, 22.306], [2.261, 2.721, 18.083], [6.29, 7.911, 18.166], [3.772, 9.61, 19.753], [6.71, 7.788, 23.83], [3.682, 6.009, 19.682], [6.333, 0.851, 18.549], [7.858, 9.541, 23.4], [3.638, 2.609, 19.62], [5.097, 0.796, 20.205], [10.147, 2.699, 18.243], [2.607, 6.04, 23.4], [6.384, 9.539, 22.015], [2.606, 2.541, 23.409], [9.145, 4.292, 23.778], [2.466, 4.356, 19.967], [1.453, 0.79, 23.833], [7.717, 0.835, 20.012], [0.707, 7.571, 16.342], [10.13, 5.994, 18.241], [9.99, 0.795, 16.526], [9.144, 0.789, 23.779], [7.719, 7.816, 19.825], [4.969, 4.367, 20.048], [8.748, 6.065, 19.724], [6.702, 0.79, 23.829], [0.221, 4.214, 16.318], [3.895, 0.793, 23.777], [1.457, 4.294, 23.835], [0.022, 7.793, 22.302], [8.831, 2.564, 19.737], [0.893, 7.612, 18.387], [0.021, 4.289, 22.31], [7.736, 4.302, 19.631], [9.112, 6.042, 21.818], [9.149, 7.794, 23.771], [3.865, 6.038, 21.818], [2.606, 9.544, 23.399], [3.862, 2.545, 21.823], [5.269, 4.286, 22.309], [8.789, 8.542, 15.372], [6.386, 6.036, 22.018], [1.011, 4.275, 18.465], [5.062, 7.864, 20.07], [7.663, 2.252, 17.784], [7.932, 4.084, 15.892], [2.272, 5.937, 18.005], [5.036, 2.424, 18.145], [4.809, 9.85, 18.003], [4.879, 1.212, 14.62], [0.996, 0.875, 18.259], [3.713, 6.307, 16.052], [1.988, 10.056, 16.687], [3.245, 10.067, 12.936], [10.127, 6.206, 12.24], [10.282, 9.316, 18.171], [8.723, 0.142, 12.523], [6.218, 3.143, 14.591], [6.293, 4.327, 17.893], [6.986, 8.846, 14.06], [5.08, 4.576, 15.831], [9.258, 6.159, 15.954], [4.242, 1.437, 12.405], [3.927, 10.016, 15.804], [7.851, 4.832, 11.64]]}, "structure_after_r2SCAN": {"cell_angstrom": [10.5, 10.5, 29.0], "elements": "O O O O Si O Si O O O O O Si O O Si Si Si O Si Si O O O Si O Si O O Si O O O Si O O O O O Si Si O O Si O O O O O Si Si O O O O O O Si Si O Si O O O Si Si O O Si O O Si O Hf Hf O O O O O O O O O O O O Hf O O Hf Hf O O O Hf Hf O O Hf O Hf Hf O Hf Hf Hf Hf O O Hf O Hf O O O O O O O O O O Hf O O O O Hf Hf Hf Hf O O O O Hf O Hf O O Hf O O O O O O O Gd La O O O O O La Gd La O La Gd Gd O", "tags": "01001111001000010100011011110001001000001110110010001011111100011010110121211222221112211222122211121112112111222212111121112122211212222221211111111111111111111111", "positions_angstrom": [[7.958, 3.794, 7.525], [5.851, 8.266, 9.939], [5.118, 6.359, 5.225], [9.864, 5.05, 5.974], [2.932, 9.606, 9.459], [0.895, 2.792, 9.674], [3.255, 4.719, 10.647], [6.188, 0.45, 11.999], [9.252, 0.925, 7.676], [0.346, 1.408, 5.543], [1.886, 5.625, 10.786], [6.62, 9.999, 7.539], [1.799, 3.466, 8.487], [5.679, 4.941, 7.314], [5.818, 0.955, 5.366], [1.021, 6.822, 11.42], [1.825, 1.175, 6.221], [4.645, 7.509, 10.768], [1.164, 7.209, 6.432], [4.845, 2.131, 5.917], [5.746, 4.946, 5.681], [3.323, 3.595, 11.779], [8.045, 2.374, 11.148], [1.703, 10.051, 6.226], [0.892, 1.341, 10.399], [3.374, 8.092, 14.619], [8.606, 6.291, 11.854], [5.904, 3.271, 12.226], [5.318, 7.782, 7.554], [0.31, 5.913, 7.006], [3.46, 8.271, 5.88], [0.54, 1.678, 11.926], [8.858, 8.914, 8.705], [5.643, 9.071, 8.488], [3.29, 8.394, 10.464], [2.117, 8.838, 8.305], [7.311, 4.863, 5.216], [4.976, 3.59, 5.165], [1.847, 2.175, 7.509], [2.095, 8.552, 6.707], [9.525, 7.55, 9.307], [0.404, 10.502, 13.801], [7.67, 0.265, 9.842], [9.296, 1.217, 6.047], [6.394, 3.707, 9.612], [3.183, 3.964, 9.17], [4.357, 10.012, 8.806], [9.771, 6.56, 8.031], [8.457, 6.99, 10.386], [6.4, 3.652, 7.998], [5.002, 7.804, 5.954], [8.697, 2.614, 5.471], [0.397, 7.731, 10.196], [8.28, 0.032, 5.497], [10.302, 0.29, 9.862], [7.939, 7.032, 13.11], [4.436, 5.916, 10.531], [9.0, -0.003, 8.964], [7.602, 0.835, 11.355], [1.909, 7.654, 12.508], [6.719, 10.214, 5.902], [3.318, 1.574, 5.643], [5.481, 2.404, 7.427], [9.309, 2.3, 13.95], [10.009, 1.116, 13.073], [8.514, 4.124, 6.028], [2.307, 0.453, 10.175], [6.064, 8.851, 5.277], [7.015, 3.625, 11.119], [4.69, 7.764, 12.396], [1.253, 4.799, 7.738], [3.261, 8.434, 13.04], [6.482, 2.974, 21.57], [8.906, 9.961, 19.284], [7.947, 2.972, 22.962], [2.74, 1.19, 19.402], [10.352, 4.715, 19.795], [1.229, 6.475, 21.573], [1.23, 9.979, 21.569], [1.232, 2.978, 21.579], [9.205, 9.988, 21.372], [3.993, 8.228, 23.328], [5.909, 8.764, 15.728], [10.285, 1.196, 19.73], [2.618, 8.408, 19.144], [6.799, 4.72, 23.392], [3.956, 9.989, 21.373], [0.067, 9.804, 15.606], [7.627, 6.767, 17.39], [3.992, 4.726, 23.339], [5.369, 8.223, 21.863], [7.952, 6.472, 22.961], [10.355, 8.168, 19.742], [1.554, 8.227, 23.381], [9.208, 2.976, 21.38], [5.363, 1.225, 21.862], [9.56, 3.105, 15.899], [7.48, 10.047, 17.749], [4.896, 6.657, 17.546], [0.113, 1.228, 21.864], [2.365, 3.179, 17.677], [6.343, 8.321, 17.761], [3.817, 10.03, 19.342], [6.805, 8.223, 23.388], [3.768, 6.471, 19.252], [6.398, 1.248, 18.126], [7.952, 9.976, 22.958], [3.739, 3.051, 19.218], [5.205, 1.183, 19.79], [10.226, 3.134, 17.867], [2.702, 6.475, 22.958], [6.479, 9.974, 21.573], [2.7, 2.976, 22.967], [9.239, 4.727, 23.335], [2.573, 4.788, 19.569], [1.548, 1.225, 23.391], [7.797, 1.288, 19.576], [0.717, 7.889, 15.928], [10.235, 6.422, 17.852], [10.329, 1.258, 16.092], [9.239, 1.224, 23.337], [7.79, 8.229, 19.439], [5.077, 4.825, 19.607], [8.85, 6.509, 19.299], [6.796, 1.225, 23.387], [0.407, 4.606, 15.912], [3.99, 1.228, 23.335], [1.551, 4.729, 23.393], [0.117, 8.228, 21.86], [8.915, 2.966, 19.348], [1.006, 8.087, 17.973], [0.116, 4.724, 21.867], [7.875, 4.7, 19.182], [9.206, 6.478, 21.376], [9.244, 8.229, 23.329], [3.959, 6.473, 21.376], [2.7, 9.98, 22.957], [3.956, 2.98, 21.381], [5.364, 4.721, 21.867], [8.838, 8.949, 15.111], [6.48, 6.471, 21.576], [1.072, 4.709, 18.131], [5.138, 8.268, 19.628], [7.75, 2.57, 17.229], [8.106, 4.496, 15.509], [2.295, 6.365, 17.668], [5.131, 2.834, 17.773], [4.9, 10.226, 17.65], [4.832, 1.433, 14.455], [1.118, 1.271, 17.934], [3.383, 6.052, 15.658], [2.072, 10.049, 16.7], [3.416, 10.032, 12.975], [10.216, 6.205, 12.201], [10.219, 9.703, 17.755], [8.741, 0.237, 12.385], [6.409, 3.203, 14.496], [6.359, 4.784, 17.504], [7.011, 9.036, 13.802], [5.181, 4.782, 15.448], [9.308, 6.545, 15.501], [4.214, 1.577, 12.343], [3.983, 10.126, 15.552], [7.902, 4.86, 11.636]]}, "run_times": ["melt and quench of 2 cells with the learned potential PET-MAD, 64 runs (164 atoms): 2,233 to 5,214 s each on 4 vCPUs (AMD EPYC, Intel Xeon).", "r²SCAN relaxation in VASP, 128 runs (164 atoms): 1,324 to 6,794 s each on 16 vCPUs (AMD EPYC, Intel Xeon).", "HSE06 single point in VASP, 4 runs (164 atoms): 1,535 to 2,508 s each on 16 vCPUs (AMD EPYC)."]}